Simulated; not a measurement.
{"case": "Co in place of Ni at the interface of NiSi₂(111) on Si(111), type B", "method": "The results below are calculated by density functional theory, and not measured. Each follows the name of its functional. The learned potential PET-MAD relaxed 98 starting structures. From its lowest, r²SCAN in our DFT code (PAW, 500 eV, Gaussian smearing of 0.1 eV) relaxed 5 to 0.02 eV/Å on a shifted 3×3 k-mesh, and gave the listed sites' values on 6×6. The slab has a dipole correction. Its two ends are held, at the distance that PET-MAD's relaxation or else the clean cell gave, unless r²SCAN's stress across it was over 0.3 GPa and so reset that. HSE06, also in our DFT code, ran on the whole cell at r²SCAN's structures. Its value is its difference from r²SCAN on 4×4, added to r²SCAN's. Taking that on 3×3 instead moves the energies and shifts that are given by up to 0.02 eV. For 2 of HSE06's sites our DFT code warned that a state with a gap or unpaired electrons might lie lower, which wasn't pursued. Band edges are the bulk crystal's in the same functional, placed in the cell by the potential at its atoms. For the lower density, only each region's lowest site, and any undistorted rival of a distorted one, were relaxed again by r²SCAN in a wider cell, with spin where they had it and values on 3×3. The meshes leave a change of under about 0.03 eV between the densities unresolved. A site has spin only where a moment is given. Nothing has spin–orbit coupling.", "check_against_measurements": "This method failed its check against measurements: r²SCAN missed 14 segregation and partition energies at silicides and germanides by 0.46 eV (root mean square), against 0.28 eV for guessing zero, though nearly all of those rest on one study each and about half weren't at equilibrium. Its shifts at the lowest site missed 22 measured changes in the effective barrier, mostly at unknown densities of dopant, by 0.26 eV, against 0.29 eV for guessing no change, and had the right sign for only 11 of the 15 that were 0.1 eV or more. No measurement tested the segregation energy from the semiconductor's interior, which site is lowest, the barriers themselves, or any value in HSE06 or at the lower density.", "numerical_checks": "In 24 cases at contacts, r²SCAN single points in VASP came within 0.08 eV of our DFT code's for one segregation energy each and any shift, and a finer k-mesh moved those by up to 0.04 eV. A longer search found no lower site for that energy but for a form of Se in Si that only a dense sheet can take. A slab thinner by a fifth moved four dopants' energies at one contact by up to 0.07 eV from the semiconductor's interior and 0.13 eV from the metal's.", "limits": "This is one ordered interface at 0 K, with one dopant atom in each cell. It has no steps, dislocations, vacancies, clusters or second phases, which can dominate a real sample, and nothing tests whether so much of the dopant would dissolve.", "interface": "Calculated figures here are r²SCAN's, unless another method is named. NiSi₂ (fluorite type, space group Fm-3m, with a = 5.39 Å before straining) is laid with its (111) face on Si(111), and its [−1 0 1] direction along the semiconductor's [1 0 −1]. The semiconductor has r²SCAN's own lattice, and the contact is strained to fit it, by +1.1% both along that direction and across it. That leaves it under a mean tension of 2.2 GPa, which a relaxed film lacks. That stress lowers a dopant's energy inside the contact by about 0.07 eV for each 5 Å³ that it adds, and does the opposite for one that shrinks the crystal. The Si ends in a plane of 4 Si. The next plane has 4 Si, and the one over it 4 Ni. The bonds from the semiconductor to the contact, up to 1.2 times the sum of the covalent radii, are 4 Si–Si of 2.36 Å. In type B the silicide is turned by 180° about the normal. Each Ni atom at the interface has seven Si neighbours. The slab has 29 Å of the semiconductor under 14 Å of the contact. The contact's far face is held on the strained crystal's sites, and is bare. Hydrogen closes every bond of the semiconductor's far face. The learned potential PET-MAD searched over where each crystal ends and how the two lie, with single atoms of Ni and Si added or removed, and r²SCAN relaxed 3 of its lowest structures. The lowest with no twin inside the Si was taken. Short anneals with that potential then found no lower arrangement of the same atoms. The search may have missed a lower structure, and kept only abrupt ones, so any mixing or further reaction of the two crystals is left out. The structure wasn't compared with a measured one.", "definitions": "The segregation energy is that of the cell with Co on the lowest site found at the interface, less that with it on the lowest found in one side's interior, both in place of Ni. It is negative where the dopant prefers the interface, which reaches from about 3.1 Å under the boundary to 3.4 Å over it. The boundary is the height at which Si, below, meets NiSi₂. The energies in sites count from that lowest site at the interface. Every cell is neutral and has one dopant, so in an interior too the dopants form a sheet. Its carriers can pass to the other side, 1 to 2 nm away, so that reference isn't a bulk crystal's at a set Fermi level. The shift is the doped cell's barrier for electrons less the clean cell's, from the electrostatic potential at the deep atoms of each side, so that it includes any band bending in the first 1 to 2 nm. The barrier for holes changes by as much the other way. A barrier lies between the Fermi level and a band edge of bulk Si, and is negative where the Fermi level is in that band. Co was also tried in place of Si or as an interstitial, with DFT only where the potential put that near the lowest. Sites that replace different atoms are compared at the chemical potentials that the crystals Si and NiSi₂ set.", "warnings": ["Some of these results are doubtful; see the notes after them."], "dopant_density_in_1e14_per_cm2": 1.95, "segregation_energy_eV": {"from the interior of NiSi₂": {"r2SCAN": 0.77, "HSE06": 0.89}}, "electron_barrier_shift_eV": {"r2SCAN": 0.05, "HSE06": 0.16}, "lowest_site_at_the_interface": {"relaxed_in": "r2SCAN", "place": "the second atomic layer of NiSi₂", "sort": "in place of Ni", "height_over_the_boundary_A": 2.1, "neighbours": "7 Si at 2.18 to 2.35 Å", "replaces_atom": 80}, "barriers_eV": {"r2SCAN": {"clean": {"for electrons": 0.69, "for holes": 0.09}, "doped": {"for electrons": 0.74, "for holes": 0.04}}, "HSE06": {"clean": {"for electrons": 0.87, "for holes": 0.28}, "doped": {"for electrons": 1.03, "for holes": 0.12}}}, "at_a_lower_density_in_r2SCAN": {"dopant_density_in_1e14_per_cm2": 0.49, "segregation_energy_eV": {"from the interior of NiSi₂": 0.73}, "electron_barrier_shift_eV": 0.02, "neighbours_at_the_interface": "7 Si at 2.18 to 2.36 Å"}, "over_all_sorts_of_site_in_r2SCAN": {"lowest_sort": {"at the interface": "in place of Ni", "inside Si": "as an interstitial", "inside NiSi₂": "in place of Ni"}, "segregation_energy_eV": {"from the interior of Si": -2.43, "from the interior of NiSi₂": 0.77}, "electron_barrier_shift_eV": 0.05}, "sites": [{"relaxed_in": "r2SCAN", "place": "the interior of Si", "sort": "as an interstitial", "height_over_the_boundary_A": -14.1, "neighbours": "6 Si at 2.31 to 2.32 Å", "moment_muB": {"r2SCAN": 1.1}, "counts_as_the_interface": false, "energy_eV": {"r2SCAN": 2.43}, "raises_the_upper_ends_levels_against_the_lowers_by_eV": {"r2SCAN": 0.48}}, {"relaxed_in": "r2SCAN", "place": "the second atomic layer of NiSi₂", "sort": "in place of Ni", "height_over_the_boundary_A": 2.1, "neighbours": "7 Si at 2.18 to 2.35 Å", "replaces_atom": 80, "counts_as_the_interface": true, "energy_eV": {"r2SCAN": 0.0, "HSE06": 0.0}, "electron_barrier_shift_eV": {"r2SCAN": 0.05, "HSE06": 0.16}}, {"relaxed_in": "r2SCAN", "place": "the interior of NiSi₂", "sort": "in place of Ni", "height_over_the_boundary_A": 8.1, "neighbours": "8 Si at 2.30 to 2.32 Å", "replaces_atom": 107, "counts_as_the_interface": false, "energy_eV": {"r2SCAN": -0.77, "HSE06": -0.89}}], "change_in_an_electrons_potential_energy": {"about": "In r²SCAN, with the dopant on that lowest site: the median over the other atoms in slices of 4 Å, against the deep atoms of Si.", "height_over_the_boundary_A": [-30, -27, -22, -17, -14, -10, -6, -2, 2, 6, 10, 14], "eV": [0.0, 0.0, 0.0, 0.0, 0.01, 0.02, 0.03, 0.04, 0.09, -0.01, -0.05, -0.05]}, "structures": {"about": "Cartesian positions in Å, both relaxed in r²SCAN. The doped one has the lowest site at the interface, and began from PET-MAD's relaxed structure. Atoms count from 1.", "cell": [[7.6993, 0.0, 0.0], [-3.8496, 6.6678, 0.0], [0.0, 0.0, 59.7085]], "boundary_z": 38.21, "held_atoms": [1, 2, 8, 9, 15, 16, 22, 23, 29, 30, 31, 32, 111, 113, 114, 121, 123, 124, 131, 133, 134, 141, 143, 144], "clean": ["Si 3.845 2.228 7.995", "Si 5.770 3.340 8.754", "Si -1.931 3.341 11.108", "Si -0.007 4.453 11.895", "Si -0.009 4.453 14.251", "Si 1.916 5.565 15.037", "Si 1.914 5.565 17.394", "Si 1.922 5.563 7.995", "Si -0.003 0.006 8.755", "Si 7.693 0.007 11.109", "Si 1.918 1.119 11.895", "Si 1.916 1.119 14.252", "Si 3.841 2.231 15.037", "Si 3.839 2.231 17.394", "Si -0.003 2.229 7.996", "Si 1.921 3.341 8.756", "Si 1.919 3.341 11.110", "Si 3.843 4.453 11.896", "Si 3.841 4.453 14.252", "Si -1.934 5.565 15.037", "Si -1.935 5.565 17.394", "Si -1.929 5.562 7.995", "Si 3.846 0.006 8.754", "Si 3.843 0.007 11.109", "Si 5.767 1.119 11.895", "Si 5.766 1.119 14.251", "Si -0.009 2.231 15.037", "Si -0.011 2.231 17.394", "H 3.842 2.230 6.500", "H 1.920 5.561 6.500", "H 0.000 2.229 6.501", "H -1.929 5.562 6.500", "Si 7.688 0.009 18.180", "Si 7.686 0.010 20.537", "Si 1.911 1.121 21.322", "Si 1.910 1.122 23.679", "Si 3.834 2.234 24.465", "Si 3.832 2.234 26.822", "Si 5.756 3.346 27.607", "Si 5.755 3.346 29.964", "Si -0.020 4.458 30.750", "Si -0.023 4.459 33.107", "Si 1.902 5.571 33.892", "Si 5.763 3.343 18.180", "Si -1.938 3.343 20.537", "Si -0.013 4.455 21.322", "Si -0.015 4.456 23.679", "Si 1.909 5.567 24.465", "Si 1.907 5.568 26.822", "Si 7.681 0.012 27.607", "Si 7.680 0.012 29.964", "Si 1.905 1.124 30.750", "Si 1.902 1.125 33.107", "Si 3.826 2.237 33.892", "Si 3.839 0.009 18.180", "Si 3.837 0.010 20.537", "Si 5.761 1.121 21.322", "Si 5.759 1.122 23.679", "Si -0.016 2.233 24.465", "Si -0.018 2.234 26.822", "Si 1.907 3.346 27.607", "Si 1.905 3.346 29.964", "Si 3.829 4.458 30.750", "Si 3.827 4.459 33.107", "Si -1.948 5.571 33.892", "Si 1.914 3.343 18.180", "Si 1.912 3.344 20.536", "Si 3.836 4.455 21.322", "Si 3.834 4.456 23.679", "Si -1.941 5.567 24.465", "Si -1.943 5.568 26.822", "Si 3.831 0.012 27.607", "Si 3.830 0.012 29.964", "Si 5.754 1.124 30.750", "Si 5.752 1.125 33.107", "Si -0.023 2.237 33.892", "Si 1.907 5.567 36.251", "Si 7.682 0.010 37.032", "Si 7.652 0.027 39.392", "Ni 1.877 5.584 40.234", "Si 1.863 5.592 42.462", "Si 1.875 1.140 40.777", "Ni -0.063 4.481 43.215", "Si 3.831 2.233 36.251", "Si 5.757 3.344 37.032", "Si 5.728 3.361 39.393", "Ni 3.802 2.250 40.234", "Si 3.788 2.258 42.462", "Si -0.050 4.474 40.777", "Ni 1.862 1.147 43.215", "Si -1.943 5.567 36.251", "Si 3.832 0.010 37.032", "Si 3.803 0.027 39.393", "Ni -1.973 5.584 40.235", "Si -1.987 5.591 42.462", "Si 5.725 1.140 40.777", "Ni 3.787 4.481 43.215", "Si -0.018 2.233 36.251", "Si 1.907 3.344 37.032", "Si 1.878 3.361 39.392", "Ni -0.048 2.250 40.234", "Si -0.062 2.258 42.462", "Si 3.800 4.474 40.777", "Ni 5.712 1.147 43.215", "Si 5.732 1.135 45.525", "Si 1.866 3.367 43.935", "Ni 3.811 0.021 46.274", "Si 3.834 0.008 48.603", "Si -0.035 2.242 47.041", "Ni -1.935 5.562 49.360", "Si -1.929 5.558 51.691", "Si 5.766 1.115 50.157", "Ni 3.845 4.446 52.450", "Si 3.846 0.001 53.209", "Si 3.808 4.469 45.525", "Si 3.790 0.034 43.935", "Ni 1.886 3.355 46.274", "Si 1.909 3.342 48.603", "Si -1.960 5.576 47.041", "Ni -0.011 2.228 49.360", "Si -0.004 2.224 51.691", "Si 3.842 4.449 50.157", "Ni 5.770 1.112 52.450", "Si 1.921 3.335 53.209", "Si 1.883 1.135 45.525", "Si 5.715 3.368 43.935", "Ni 7.661 0.022 46.274", "Si 7.684 0.008 48.603", "Si 3.814 2.242 47.041", "Ni 1.914 5.561 49.360", "Si 1.920 5.558 51.691", "Si 1.917 1.115 50.157", "Ni -0.004 4.446 52.450", "Si 7.695 0.001 53.209", "Si -0.042 4.468 45.525", "Si 7.640 0.033 43.935", "Ni 5.736 3.355 46.274", "Si 5.759 3.342 48.603", "Si 1.890 5.576 47.041", "Ni 3.839 2.228 49.360", "Si 3.845 2.224 51.691", "Si -0.008 4.449 50.157", "Ni 1.921 1.112 52.450", "Si 5.771 3.335 53.209"], "doped": ["Si 3.845 2.228 7.991", "Si 5.770 3.340 8.750", "Si -1.933 3.342 11.105", "Si -0.009 4.454 11.893", "Si -0.012 4.456 14.250", "Si 1.912 5.568 15.036", "Si 1.908 5.570 17.394", "Si 1.922 5.563 7.991", "Si -0.003 0.006 8.751", "Si 7.692 0.008 11.106", "Si 1.916 1.120 11.893", "Si 1.913 1.122 14.250", "Si 3.836 2.234 15.036", "Si 3.833 2.236 17.394", "Si -0.003 2.229 7.992", "Si 1.921 3.341 8.752", "Si 1.917 3.343 11.107", "Si 3.841 4.454 11.893", "Si 3.838 4.456 14.250", "Si -1.938 5.568 15.037", "Si -1.942 5.570 17.394", "Si -1.929 5.562 7.991", "Si 3.846 0.006 8.750", "Si 3.842 0.009 11.105", "Si 5.766 1.120 11.893", "Si 5.762 1.122 14.250", "Si -0.013 2.234 15.036", "Si -0.017 2.236 17.394", "H 3.842 2.230 6.496", "H 1.920 5.561 6.496", "H 0.000 2.229 6.497", "H -1.929 5.562 6.496", "Si 7.681 0.014 18.181", "Si 7.678 0.016 20.538", "Si 1.902 1.128 21.325", "Si 1.898 1.130 23.683", "Si 3.821 2.242 24.469", "Si 3.817 2.244 26.827", "Si 5.741 3.355 27.613", "Si 5.736 3.358 29.971", "Si -0.040 4.470 30.757", "Si -0.045 4.472 33.115", "Si 1.878 5.583 33.902", "Si 5.757 3.348 18.180", "Si -1.946 3.350 20.538", "Si -0.023 4.462 21.324", "Si -0.027 4.464 23.682", "Si 1.897 5.575 24.469", "Si 1.892 5.578 26.827", "Si 7.666 0.022 27.612", "Si 7.661 0.024 29.970", "Si 1.885 1.136 30.757", "Si 1.880 1.139 33.114", "Si 3.804 2.250 33.900", "Si 3.832 0.014 18.180", "Si 3.828 0.016 20.538", "Si 5.752 1.128 21.325", "Si 5.747 1.130 23.683", "Si -0.028 2.242 24.469", "Si -0.033 2.244 26.827", "Si 1.891 3.356 27.613", "Si 1.886 3.359 29.971", "Si 3.810 4.470 30.757", "Si 3.804 4.473 33.114", "Si -1.971 5.584 33.900", "Si 1.907 3.348 18.180", "Si 1.903 3.350 20.538", "Si 3.827 4.462 21.325", "Si 3.823 4.464 23.682", "Si -1.953 5.575 24.469", "Si -1.957 5.577 26.827", "Si 3.816 0.022 27.613", "Si 3.811 0.024 29.971", "Si 5.735 1.136 30.757", "Si 5.729 1.137 33.115", "Si -0.046 2.250 33.901", "Si 1.876 5.583 36.262", "Si 7.651 0.027 37.047", "Si 7.611 0.014 39.410", "Co 1.866 5.588 40.269", "Si 1.866 5.588 42.444", "Si 1.868 1.142 40.737", "Ni -0.065 4.473 43.221", "Si 3.802 2.250 36.260", "Si 5.728 3.362 37.038", "Si 5.716 3.365 39.400", "Ni 3.796 2.256 40.226", "Si 3.795 2.256 42.451", "Si -0.043 4.484 40.767", "Ni 1.866 1.143 43.196", "Si -1.973 5.587 36.260", "Si 3.801 0.029 37.046", "Si 3.823 0.014 39.410", "Ni -1.983 5.584 40.225", "Si -1.983 5.583 42.450", "Si 5.718 1.125 40.767", "Ni 3.798 4.473 43.220", "Si -0.046 2.249 36.261", "Si 1.878 3.360 37.047", "Si 1.868 3.400 39.410", "Ni -0.060 2.255 40.224", "Si -0.063 2.257 42.449", "Si 3.776 4.486 40.767", "Ni 5.716 1.151 43.221", "Si 5.735 1.137 45.521", "Si 1.869 3.366 43.920", "Ni 3.812 0.021 46.266", "Si 3.834 0.008 48.599", "Si -0.033 2.240 47.039", "Ni -1.934 5.562 49.361", "Si -1.929 5.558 51.691", "Si 5.767 1.113 50.154", "Ni 3.845 4.446 52.450", "Si 3.846 0.001 53.209", "Si 3.813 4.465 45.521", "Si 3.796 0.029 43.920", "Ni 1.889 3.351 46.267", "Si 1.910 3.340 48.600", "Si -1.959 5.577 47.040", "Ni -0.007 2.225 49.360", "Si -0.004 2.224 51.691", "Si 3.842 4.448 50.154", "Ni 5.770 1.112 52.450", "Si 1.921 3.335 53.209", "Si 1.885 1.133 45.506", "Si 5.719 3.364 43.941", "Ni 7.665 0.021 46.267", "Si 7.686 0.007 48.600", "Si 3.814 2.240 47.039", "Ni 1.916 5.560 49.355", "Si 1.920 5.558 51.691", "Si 1.918 1.114 50.156", "Ni -0.004 4.446 52.450", "Si 7.695 0.001 53.209", "Si -0.042 4.465 45.520", "Si 7.642 0.029 43.920", "Ni 5.739 3.354 46.285", "Si 5.760 3.341 48.609", "Si 1.890 5.575 47.033", "Ni 3.839 2.225 49.360", "Si 3.845 2.224 51.691", "Si -0.007 4.448 50.154", "Ni 1.921 1.112 52.450", "Si 5.771 3.335 53.209"]}, "notes_on_the_results": {"warnings": ["In r²SCAN the Fermi level of the doped cell lies at or past a band edge of Si. Carriers then limit the shift, which depends on the method's gap and the slab's thickness.", "In r²SCAN Co lies lower inside NiSi₂ than on any site that was found at the interface."]}, "run_times": ["r²SCAN relaxation in our DFT code, 6 runs (144 to 145 atoms): 118 to 413 s each on 16 vCPUs (AMD EPYC).", "search of the dopant's sites with the learned potential PET-MAD (144 atoms): 375 s on 16 vCPUs (AMD EPYC).", "r²SCAN single point in our DFT code, 11 runs (2 to 144 atoms): 3 to 363 s each on 16 vCPUs (AMD EPYC).", "r²SCAN single point in our DFT code (145 atoms): 445 s on 32 vCPUs (AMD EPYC).", "HSE06 single point in our DFT code, 6 runs (144 atoms): 195 to 372 s each on 32 vCPUs (AMD EPYC).", "r²SCAN relaxation in our DFT code, 3 runs (576 atoms): 471 to 722 s each on 60 vCPUs (Intel Xeon).", "r²SCAN single point in our DFT code, 3 runs (576 atoms): 798 to 973 s each on 60 vCPUs (Intel Xeon).", "r²SCAN band edges of a bulk crystal in our DFT code, 2 runs (2 atoms): 5 s each on 16 vCPUs (AMD EPYC).", "HSE06 band edges of a bulk crystal in our DFT code (2 atoms): 7 s on 16 vCPUs (AMD EPYC)."]}